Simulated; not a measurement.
{"subject": "Diffusion of one Nb adatom at a B step (with a triangular microfacet) of fcc Co(111)", "series": ["Adatoms at a B step (with a triangular microfacet) of fcc Co(111), in which the adatom changes", "Nb adatoms at a B step (with a triangular microfacet) of metals' close-packed faces, in which the substrate's metal changes"], "substrate": "The cell has Co₉₆ and one adatom, in 10.06 × 11.80 Å at 90°, and is 24.5 Å high. It was cut from the fcc crystal (a = 3.557 Å in RPBE), with close-packed rows along x, and its lowest 48 atoms are held. The slab is the vicinal (3 3 2) face, whose straight steps have no kinks and lie only five or six rows apart. In RPBE the slab's moments of over 0.3 μB are all parallel. The clean slab was relaxed in each semilocal method, also from one random shake, which found nothing lower by over 0.02 eV. No other reconstruction was tried, whatever the real face does.", "method": {"RPBE": "Plane-wave PAW in the DFT code, with a cutoff of 420 eV (the middle of a smooth one), 3 × 3 k-points centred on Γ, Gaussian smearing of 0.15 eV extrapolated to zero, and a dipole correction. Spin is collinear, with a free moment. Each site and saddle is converged to 0.03 eV/Å on DFT's own forces, and each saddle's DFT curvature along its path is negative or nearly zero, unless a doubt says otherwise. Forces had an SCF tolerance of 1e-6 eV an atom, which is looser than the default. Each energy had the default, and the program's search for lower electronic states. In a magnetic slab that search keeps the order of the slab's moments.", "r²SCAN+rVV10": "Converged in the same way at its own lattice constant (-1.5%), with a cutoff of 510 eV. RPBE's points didn't give its barriers, so it had a search of its own, from those paths.", "search": "The learned potential PET-OMat-S v1.0.0, corrected to this case's 55 RPBE points, proposed the structures. From 17 unlike places it found 6 sites and traced 5 paths between sites, and 2 exchanges with one surface atom, of which DFT followed the lowest if it came within about 0.6 eV of the hops. Every energy here is DFT's, but which sites a saddle joins, and the stability of each point in other directions, rest on that corrected potential.", "left_out": "The energies have no zero-point or thermal part, and no spin–orbit coupling. The cell is neutral, and the surface has no defects but those named."}, "known_errors": ["Against 5 measured barriers along steps, r²SCAN+rVV10's median error is 35% (0.27 eV), and against 10 measured Ehrlich–Schwoebel barriers it is 0.15 eV (120% of their mean size), with 0.68 eV the worst. PBEsol's are 39% and 136%, and RPBE's 30% and 98%. Always guessing the median measured value would err by 18% and 0.05 eV (44%), so both miss our marks. It was noticed afterwards that one measured descent probably counts from a trap at the step's brink. Counted so, r²SCAN+rVV10's median error falls to 0.10 eV (85%), which still misses. Real steps have kinks, at which descent can be easier. On flat faces, mostly of metals, r²SCAN+rVV10's barriers have a median error of 26% against 87 measurements, which misses our mark of 20%.", "Against 26 measured adsorption energies of metal atoms, nearly all on metals, r²SCAN+rVV10's median error is 26% (0.53 eV; always guessing the measured median gives 15%), and it binds too strongly in 21. That misses our mark of 10%.", "A harder search from other starts, begun on another potential, was made for 7 random cases of this sort (1 slower one had not ended, and may do worse). It changed none of 27 barriers by over 0.03 eV, and 1 more had a value in only one of the searches. Rearranged structures are only met by chance, and it met one over 0.1 eV below the usual search's lowest in none of those cases.", "In 4 random cases at steps, one more layer with a finer k-mesh and more vacuum changed barriers by a mean of 0.02 eV (4% of their mean size) and at most 0.05 eV, and adsorption energies by a mean of 0.01 eV (1% or less of their mean size) and at most 0.01 eV. It changed one case's Ehrlich–Schwoebel barriers by more, from +0.09 to -0.06 eV by a hop, and from -0.07 to -0.16 by exchange. Wider terraces weren't tried. "], "meanings": "An adsorption energy is from the clean slab and the free atom, and is negative where the atom binds. The terrace's hop runs along the step, between the first and second rows behind the edge's own. A barrier for descending counts from the lowest site at the brink, or from the terrace's if the brink has none. An Ehrlich–Schwoebel barrier is the descent's saddle less that of the terrace's hop. In an exchange the adatom takes the place of an atom of the edge, and pushes it out to the step's foot. Exchange on the terrace and along the foot isn't covered, though on some (100) faces it is the terrace's easier move.", "energies_eV": {"barrier for hopping on the terrace": {"RPBE": 0.278, "r²SCAN+rVV10": 0.234}, "barrier for hopping along the step's foot": {"RPBE": 0.045, "r²SCAN+rVV10": 0.077}, "barrier for descending by a hop": {"RPBE": 0.961, "r²SCAN+rVV10": 1.098}, "Ehrlich–Schwoebel barrier, by a hop": {"RPBE": 0.895}, "barrier for descending by exchange": {"RPBE": 0.241, "r²SCAN+rVV10": 0.304}, "Ehrlich–Schwoebel barrier, by exchange": {"RPBE": 0.175}, "energy at the step's foot, from the terrace": {"RPBE": -0.364, "r²SCAN+rVV10": -0.532}, "adsorption energy at the step's foot": {"RPBE": -5.741, "r²SCAN+rVV10": -6.132}}, "rates_per_second": {"about": "At 25, 100, 250 and 400 °C, for crossing one copy of that saddle from the site that its barrier counts from, by transition-state theory with no tunnelling or recrossing. Every method takes RPBE's prefactors, which treat the adatom alone, on a held slab, as a quantum harmonic oscillator. The prefactors haven't been checked against measurements, and an error of 0.1 eV in a barrier changes a rate 49-fold at 25 °C and 5.6-fold at 400 °C.", "hopping on the terrace": {"prefactor": "2.6e12, 2.6e12, 2.6e12, 2.6e12 (from vibrations of 2.7, 2.8 and 6.6 THz at the site, and 3.0 and 6.4 THz across the saddle)", "RPBE": "5.2e7, 4.5e8, 5.4e9, 2.1e10", "r²SCAN+rVV10": "2.9e8, 1.8e9, 1.4e10, 4.5e10"}, "hopping along the step's foot": {"prefactor": "1.3e12, 1.3e12, 1.3e12, 1.3e12 (from vibrations of 1.6, 2.9 and 5.3 THz at the site, and 3.7 and 5.1 THz across the saddle)", "RPBE": "2.3e11, 3.3e11, 4.9e11, 6.1e11", "r²SCAN+rVV10": "6.7e10, 1.2e11, 2.4e11, 3.5e11"}, "descending by a hop": {"prefactor": "2.2e12, 2.2e12, 2.2e12, 2.2e12 (from vibrations of 2.4, 2.9 and 6.3 THz at the site, and 3.8 and 5.2 THz across the saddle)", "RPBE": "1.3e-4, 2.3e-1, 1.2e3, 1.4e5", "r²SCAN+rVV10": "6.2e-7, 3.3e-3, 5.9e1, 1.3e4"}, "descending by exchange": {"prefactor": "2.6e12, 2.6e12, 2.6e12, 2.6e12 (assumed to be that for hopping on the terrace, so these rates may be tenfold off or more)", "RPBE": "2.2e8, 1.4e9, 1.2e10, 4.0e10", "r²SCAN+rVV10": "1.9e7, 2.0e8, 3.0e9, 1.4e10"}}, "sites_and_saddles_in_RPBE": {"terrace site": {"nearest_neighbours_A": "2 Co at 2.26, 1 Co at 2.27", "distance_beyond_the_edge's_row_A": -3.58, "height_over_the_edge's_row_A": 1.73, "most_displaced_atom_of_the_slab": "Co, by 0.09 Å", "adatom's_Bader_charge_e": 0.72, "adatom's_Hirshfeld_moment_muB_along_the_top_layer's": -0.95, "change_in_the_work_function_eV": -0.68, "atoms_around_the_adatom_A": "Nb 0.00 0.00 0.00; Co -1.33 -0.43 -1.78; Co 1.33 -0.43 -1.77; Co 0.00 1.81 -1.37; Co 0.00 -2.50 -2.10; Co -2.50 1.72 -1.36; Co 2.50 1.72 -1.36; Co 0.00 0.68 -3.61; Co -2.52 -2.53 -2.15; Co 2.52 -2.53 -2.15; Co -1.26 3.84 -1.08; Co 1.27 3.85 -1.08; Co -3.78 -0.40 -1.77; Co 3.78 -0.40 -1.77"}, "saddle on the terrace": {"energy_over_the_terrace_site_eV": 0.278, "nearest_neighbours_A": "1 Co at 2.21, 1 Co at 2.23, 1 Co at 2.46", "distance_beyond_the_edge's_row_A": -3.05, "height_over_the_edge's_row_A": 1.77, "most_displaced_atom_of_the_slab": "Co, by 0.10 Å", "adatom's_Bader_charge_e": 0.7, "adatom's_Hirshfeld_moment_muB_along_the_top_layer's": -1.02, "change_in_the_work_function_eV": -0.7, "adatom's_rough_share_of_the_motion_along_the_path": 0.85, "atoms_around_the_adatom_A": "Nb 0.00 0.00 0.00; Co 0.38 -0.99 -1.94; Co -0.99 1.30 -1.52; Co 1.59 1.20 -1.44; Co -2.16 -0.91 -1.85; Co 0.34 3.29 -1.20; Co 2.85 -0.92 -1.87; Co -0.94 0.16 -3.75; Co -0.92 -3.04 -2.27; Co -3.45 1.22 -1.52; Co 1.60 0.17 -3.75; Co 0.33 2.33 -3.37; Co 1.59 -3.05 -2.29; Co -2.20 3.33 -1.22"}, "site at the brink": {"energy_over_the_terrace_site_eV": 0.212, "nearest_neighbours_A": "2 Co at 2.25, 1 Co at 2.32", "distance_beyond_the_edge's_row_A": -1.47, "height_over_the_edge's_row_A": 1.73, "most_displaced_atom_of_the_slab": "Co, by 0.09 Å", "adatom's_Bader_charge_e": 0.67, "adatom's_Hirshfeld_moment_muB_along_the_top_layer's": -1.07, "change_in_the_work_function_eV": -0.68, "atoms_around_the_adatom_A": "Nb 0.00 0.00 0.00; Co -1.34 -0.38 -1.76; Co 1.34 -0.38 -1.76; Co 0.00 1.81 -1.46; Co 0.00 -2.45 -2.10; Co -2.50 1.73 -1.43; Co 2.50 1.73 -1.43; Co 0.00 0.75 -3.62; Co -2.52 -2.48 -2.14; Co 2.53 -2.48 -2.14; Co -3.78 -0.34 -1.77; Co 3.78 -0.34 -1.77"}, "saddle of the descent by a hop": {"energy_over_the_terrace_site_eV": 1.173, "nearest_neighbours_A": "2 Co at 2.14", "distance_beyond_the_edge's_row_A": 0.74, "height_over_the_edge's_row_A": 1.4, "most_displaced_atom_of_the_slab": "Co, by 0.15 Å", "adatom's_Bader_charge_e": 0.64, "adatom's_Hirshfeld_moment_muB_along_the_top_layer's": -1.25, "change_in_the_work_function_eV": -0.66, "adatom's_rough_share_of_the_motion_along_the_path": 0.88, "atoms_around_the_adatom_A": "Nb 0.00 0.00 0.00; Co 1.41 -0.49 -1.54; Co -1.41 -0.49 -1.54; Co 0.00 -2.51 -1.75; Co 0.00 0.68 -3.20; Co 2.53 -2.62 -1.82; Co -2.53 -2.62 -1.82; Co 3.79 -0.48 -1.50; Co -3.79 -0.48 -1.50"}, "saddle of the descent by exchange": {"energy_over_the_terrace_site_eV": 0.453, "nearest_neighbours_A": "2 Co at 2.31, 1 Co at 2.34, 2 Co at 2.73", "distance_beyond_the_edge's_row_A": -0.58, "height_over_the_edge's_row_A": 1.06, "most_displaced_atom_of_the_slab": "Co, by 1.45 Å, with its neighbours 1 Nb at 2.34, 1 Co at 2.35, 1 Co at 2.36 Å", "adatom's_Bader_charge_e": 0.74, "adatom's_Hirshfeld_moment_muB_along_the_top_layer's": -0.85, "change_in_the_work_function_eV": -0.5, "adatom's_rough_share_of_the_motion_along_the_path": 0.41, "atoms_around_the_adatom_A": "Nb 0.00 0.00 0.00; Co -1.32 -1.39 -1.28; Co 1.33 -1.39 -1.28; Co 0.02 2.20 -0.78; Co -2.43 0.82 -0.92; Co 2.44 0.82 -0.92; Co 0.00 -0.24 -3.01; Co -1.27 1.93 -2.74; Co 1.28 1.93 -2.75; Co 0.00 -3.47 -1.64; Co -2.52 -0.23 -3.10; Co 2.52 -0.23 -3.10; Co -3.76 -1.30 -1.25; Co 3.77 -1.30 -1.25"}, "site at the step's foot": {"energy_over_the_terrace_site_eV": -0.364, "nearest_neighbours_A": "1 Co at 2.40, 2 Co at 2.41, 1 Co at 2.55, 1 Co at 2.56", "distance_beyond_the_edge's_row_A": 2.24, "height_over_the_edge's_row_A": -0.08, "most_displaced_atom_of_the_slab": "Co, by 0.10 Å", "adatom's_Bader_charge_e": 0.77, "adatom's_Hirshfeld_moment_muB_along_the_top_layer's": -0.98, "change_in_the_work_function_eV": -0.3, "atoms_around_the_adatom_A": "Nb 0.00 0.00 0.00; Co 0.00 -1.07 -2.15; Co -1.28 1.11 -1.72; Co 1.28 1.11 -1.72; Co -1.25 -2.21 -0.29; Co 1.26 -2.21 -0.29; Co -2.50 -1.02 -1.99; Co 2.51 -1.02 -1.99; Co 0.00 3.21 -1.35; Co 0.00 2.14 -3.58; Co -1.27 0.00 -3.98; Co 1.27 0.00 -3.98"}, "saddle along the step's foot": {"energy_over_the_terrace_site_eV": -0.318, "nearest_neighbours_A": "1 Co at 2.27, 1 Co at 2.32, 1 Co at 2.44", "distance_beyond_the_edge's_row_A": 2.17, "height_over_the_edge's_row_A": -0.06, "most_displaced_atom_of_the_slab": "Co, by 0.12 Å", "adatom's_Bader_charge_e": 0.78, "adatom's_Hirshfeld_moment_muB_along_the_top_layer's": -0.99, "change_in_the_work_function_eV": -0.31, "adatom's_rough_share_of_the_motion_along_the_path": 0.87, "atoms_around_the_adatom_A": "Nb 0.00 0.00 0.00; Co 0.54 1.26 -1.81; Co 0.51 -2.25 -0.28; Co -0.76 -0.98 -2.10; Co -1.99 1.14 -1.64; Co 1.77 -0.95 -2.01; Co -2.00 -2.06 -0.29; Co -0.75 3.30 -1.36; Co 3.02 1.17 -1.72; Co 2.99 -2.15 -0.27; Co -3.26 -0.97 -2.05; Co 1.78 3.31 -1.38; Co 0.53 0.07 -3.99; Co 0.52 -3.16 -2.48"}}, "clean_surface": {"work_function_eV": {"RPBE": 4.58, "r²SCAN+rVV10": 4.95}, "largest_Hirshfeld_moment_of_an_atom_muB": {"RPBE": 1.91, "r²SCAN+rVV10": 1.96}}, "free_atom": {"moment_muB": {"RPBE": 5.0, "r²SCAN+rVV10": 5.0}}, "run_times": ["r²SCAN+rVV10 relaxation of a bulk metal in the DFT code (1 atoms): 13 s on 8 vCPUs (AMD EPYC).", "r²SCAN+rVV10 relaxation of a clean slab (96 atoms): 3,658 s on 16 vCPUs (Intel Xeon).", "RPBE relaxation of a bulk metal in the DFT code (1 atoms): 6 s on 8 vCPUs (AMD EPYC).", "RPBE relaxation of a clean slab, 2 runs (96 atoms): 119 to 541 s each on 16 vCPUs (Intel Xeon).", "search for sites and paths on the learned potential PET-OMat-S v1.0.0 (97 atoms): 291 s on 8 vCPUs (Intel Xeon).", "RPBE single points that steer the search in the DFT code, 10 runs (97 atoms): 19 to 40 s each on one H100.", "search for sites and paths on the learned potential PET-OMat-S v1.0.0, corrected to the DFT points so far, 8 runs (97 atoms): 256 to 887 s each on 8 vCPUs (AMD EPYC, Intel Xeon).", "RPBE points that settle a minimum, and its search for lower states, in the DFT code, 6 runs (97 atoms): 39 to 62 s each on one H100.", "RPBE points that settle a saddle, and its search for lower states, in the DFT code, 5 runs (97 atoms): 43 to 268 s each on one H100.", "RPBE single point of a clean slab, with the search for lower states, in the DFT code (96 atoms): 394 s on 16 vCPUs (AMD EPYC).", "RPBE states of a free atom in the DFT code (1 atoms): 17 s on 8 vCPUs (AMD EPYC).", "RPBE single points for the adatom's vibrations in the DFT code, 6 runs (97 atoms): 38 to 56 s each on one H100.", "r²SCAN+rVV10 single point of a clean slab, with the search for lower states, in the DFT code (96 atoms): 2,078 s on 16 vCPUs (Intel Xeon).", "r²SCAN+rVV10 states of a free atom in the DFT code (1 atoms): 89 s on 8 vCPUs (AMD EPYC).", "r²SCAN+rVV10 points that settle a minimum, and its search for lower states, in the DFT code, 5 runs (97 atoms): 180 to 214 s each on one H100.", "r²SCAN+rVV10 points that settle a saddle, and its search for lower states, in the DFT code, 5 runs (97 atoms): 190 to 513 s each on one H100.", "r²SCAN+rVV10 single points that steer the search in the DFT code (97 atoms): 102 s on one H100."]}